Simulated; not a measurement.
{"formula": "Cu6CrO8", "space_group": "Pm-3", "property": "electric field gradients and quadrupole couplings", "method": {"name": "r²SCAN+U (U = 3 eV on Cu and 1 eV on Cr)", "program": "dft", "known_error": "In our tests on 74 crystals, none a known magnet or with a U, 83 quadrupole couplings lay typically 10% from the measured ones, but small ones can be far off, and in four salts with nearly degenerate d orbitals Fe's Mössbauer splittings were mostly 1.6 to 3 times too large."}, "notes": ["The gradients are for atoms at rest. Vzz is the tensor's principal value of largest size. A coupling is the size of eQVzz/h, for the isotope's tabulated quadrupole moment Q (Stone, IAEA, INDC(NDS)-0833, 2021).", "The remaining notes are on the crystal's structure and ground state.", "In our tests on ten oxides and oxychlorides of divalent Cu, the gap in r²SCAN with a U missed measured ones by 0.4 eV on average, and was from 1.0 too narrow to 0.4 too wide.", "r²SCAN+U can choose the wrong magnetic order, or give one to a crystal that really has none."], "caution": "Some of these results are doubtful; see the notes after them.", "values": {"sites": {"Cu": {"Vzz_1e21_V_per_m2": -3.06, "asymmetry": 0.95, "isotope": "63Cu", "quadrupole_coupling_size_MHz": 16.3, "highest_NQR_line_MHz": 9.27}, "Cr": {"Vzz_1e21_V_per_m2": -0.82, "asymmetry": 0.0, "isotope": "53Cr", "quadrupole_coupling_size_MHz": 2.97, "highest_NQR_line_MHz": 1.48}, "O": {"Vzz_1e21_V_per_m2": 1.63, "asymmetry": 0.65, "isotope": "17O", "quadrupole_coupling_size_MHz": 1.01, "highest_NQR_line_MHz": 0.283}}}, "structure": {"cell": {"a": 5.404}, "sites": [["Cu", "6f", 0.2519, 0, 0.5], ["Cr", "1a", 0, 0, 0], ["O", "8i", 0.2263, 0.2263, 0.2263]], "relaxed_in": "r²SCAN+U (U = 3 eV on Cu and 1 eV on Cr)", "starting_structure": "a calculated one from the Alexandria database"}, "ground_state": {"method": "r²SCAN+U", "program": "dft", "energy_above_hull_meV_per_atom": 156, "magnetic_order": "antiferromagnetic"}, "notes_on_the_results": {"notes": ["By Löwdin's projections, Cu's d orbitals hold 9.33 electrons, and dxy + dx²−y² − (dxz + dyz)/2 − dz² is −0.47, with z along the axis of Vzz. These counts move charge from anions to cations, so they compare only between sites with like neighbours, and to about 0.03 electron. A positive imbalance makes Vzz more positive, but uneven p orbitals, which aren't counted, often outweigh it.", "The gradients are those of the magnetic state, whose order, uneven filling of the orbitals or slight distortion can give a site a gradient or an asymmetry that the structure's symmetry forbids. Where it makes a site's atoms differ, the largest is given. Vzz runs from −0.76 to +1.63 at O. An NQR line leaves out the hyperfine field of that order, which would split it.", "Where the asymmetry is near 1, Vzz's sign and axis say little.", "The remaining notes are on the crystal's structure and ground state.", "In its magnetic order, a distortion strains the crystal by up to 3.0% and shifts atoms by up to 0.09 Å, which is averaged out in the structure that is given.", "The electrons with a U may settle in several states, and this is the lowest that a search found in this cell."]}, "run_times": {"this_property": ["r²SCAN+U single point with electric field gradients (30 atoms, 5×5×5 k-mesh, spin-polarised): 82 s on 16 vCPUs (AMD EPYC).", "r²SCAN+U single point (30 atoms, 5×5×5 k-mesh, spin-polarised): 92 s on 16 vCPUs (AMD EPYC).", "Together these used 46 vCPU-minutes."]}}